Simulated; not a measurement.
{"formula": "GdAlO3", "space_group": "R-3c", "property": "surface energy and band edges", "of": {"face": "(1 0 -1 4)", "termination": "O, with GdAlO at 1.14 Å beneath it as cut"}, "method": {"name": "r²SCAN on a slab, with HSE06 for the band edges that are marked so", "program": "dft", "known_error": "Magnets with a gap are untested, and on ten faces of other crystals ionisation energies were on average 0.8 eV too low in r²SCAN and 0.4 eV off in HSE06, and up to 1.7 and 1.1 too low."}, "notes": ["The slab was started in the crystal's magnetic order, and no other was tried at the face.", "The band edges are the crystal's own, and leave out the face's states in the gap.", "The moments are sizes, for each element's outermost atoms, however deep those lie. Each is within a sphere whose radius is about 0.4 of its atom's shortest bond, so a change in that bond at the face changes the value by that alone.", "The cut breaks 20.3 Gd–O (2.64 Å) and 10.2 Al–O (1.89 Å) bonds per nm², for the two new faces together.", "The slab's atoms weren't shaken in DFT, so any distortion that orders the orbitals at the face may have been missed. In our tests with a U on six faces whose ions have a choice of orbitals, shaking lowered two surface energies, by 12 and 23%.", "The slab is bare and stoichiometric. A learned potential (PET-OMat, with Tb for Gd) chose its cut and starting positions, from which r²SCAN relaxed it, with its middle held. A reconstruction may have been missed.", "The remaining notes are on the crystal's structure and ground state.", "The gap in r²SCAN is typically 20 to 30% too narrow, by our tests.", "r²SCAN can choose the wrong magnetic order, or give one to a crystal that really has none."], "caution": "Some of these results are doubtful; see the notes after them.", "structure": {"cell": {"a": 5.29, "c": 12.74}, "sites": [["Gd", "6a", 0, 0, 0.25], ["Al", "6b", 0, 0, 0], ["O", "18e", 0.4347, 0, 0.25]], "relaxed_in": "r²SCAN", "starting_structure": "a calculated one from the Open Quantum Materials Database", "slab": {"atoms": 60, "thickness_A": 15.7, "surface_cell": {"a": 5.29, "b": 7.44, "gamma": 90.0}}}, "values": {"surface_energy_J_per_m2": 1.55, "ionisation_energy_eV": 7.14, "electron_affinity_eV": 2.61, "ionisation_energy_hse06_eV": 7.87, "electron_affinity_hse06_eV": 1.3, "gap_at_face_eV": 4.12, "filled_surface_states_above_valence_top_eV": 0.41, "tensile_surface_stress_averaged_over_directions_N_per_m": 2.3, "outer_atoms_move_out_from_slab_middle_A": {"O": -0.17}, "moment_within_spheres_of_topmost_atoms_μB": {"Gd": 6.83}, "their_moment_within_spheres_in_the_crystal_μB": {"Gd": 6.87}}, "ground_state": {"method": "r²SCAN", "program": "dft", "energy_above_hull_meV_per_atom": 10, "magnetic_order": "antiferromagnetic"}, "notes_on_the_results": {"notes": ["The surface stress isn't converged with thickness: a thinner slab gives 2.0 N/m.", "The remaining notes are on the crystal's structure and ground state.", "The crystal lies 10 meV per atom above another structure of this formula, a measured one (COD 2014561) in space group Pnma."]}, "run_times": {"this_property": ["The learned potential PET-OMat, first guess at the structure, which DFT may not use (10 atoms): 11 s on 4 vCPUs (AMD EPYC).", "The learned potential PET-OMat, screening and relaxations of candidate slabs, 3 runs (at most 96 atoms): from 50 s (1 face) to 5.2 min (13 faces) on 16 vCPUs, summing to 8.0 min.", "r²SCAN relaxation in a fixed cell, 5 runs (spin-polarised, cell with vacuum): from 43 s (40 atoms, 12 k-points, 5 steps) to 94 s (60 atoms, 8 k-points, 9 steps) on 16 vCPUs (AMD EPYC), summing to 5.7 min.", "r²SCAN single point, 8 runs (spin-polarised): from 16 s (20 atoms, 72 k-points) to 56 s (60 atoms, 12 k-points, cell with vacuum) on 16 vCPUs (AMD EPYC), summing to 4.1 min.", "r²SCAN single point, 2 runs (10 atoms, 120 k-points, spin-polarised): 21 to 24 s each on 4 vCPUs (AMD EPYC).", "r²SCAN single point with band energies, 2 runs (60 atoms, 12 k-points, spin-polarised, cell with vacuum): 95 s (bands at 29 k-points) and 97 s (bands at 22 k-points) on 16 vCPUs (AMD EPYC).", "r²SCAN single point with band energies (10 atoms, 4×4×4 k-mesh, bands at 1 k-point, spin-polarised): 10 s on 4 vCPUs (AMD EPYC).", "HSE06 single point with band energies (10 atoms, 4×4×4 k-mesh, bands at 3 k-points, spin-polarised): 18 s on 16 vCPUs (AMD EPYC).", "HSE06 single point, 2 runs (40 atoms, 6 k-points, spin-polarised, cell with vacuum): 68 s to 1.7 min each on 16 vCPUs (AMD EPYC).", "Together these used 6.5 vCPU-hours.", "These runs were for 3 cuts of its faces together."]}}